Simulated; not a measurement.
{"formula": "CaHAsO4·2H2O", "space_group": "Cc", "property": "large polarons", "method": {"name": "r²SCAN+rVV10, by Fröhlich's model and Feynman's solution of it, from the band masses, the Born charges and the vibrations at Γ, with the response to a field in r²SCAN", "program": "dft", "known_error": "In our tests on six simple semiconductors and halides, the electrons' coupling lay within 20% of the value that follows from measurements in five (listed by Devreese, arXiv:cond-mat/0004497) and was half of it in CuCl (whose measured phonon we took from memory), and holes, edges of d or f bands and compounds of Pb, Bi or Po weren't tested."}, "notes": ["Spin–orbit coupling is left out. Where an edge is made of the levels of As, other than s levels, it can change that carrier's mass severalfold, and the other values change with the mass.", "Masses are in electron masses, at the polar phonons' energy from each band edge, and α is the Fröhlich coupling. The model leaves out short-range forces, which can trap a carrier whatever its α.", "Here k is in the reciprocal vectors of the cell that is given.", "The remaining notes are on the crystal's structure and ground state.", "The gap in r²SCAN+rVV10 is typically 20 to 30% too narrow, by our tests."], "caution": "Some of these results are doubtful; see the notes after them.", "structure": {"cell": {"a": 6.506, "b": 15.32, "c": 5.922, "beta": 121.09}, "sites": [["Ca", "4a", 0, 0.1714, 0], ["H", "4a", 0.0929, 0.4337, 0.1073], ["H", "4a", 0.2487, 0.0095, 0.3468], ["H", "4a", 0.2353, 0.085, 0.5176], ["H", "4a", 0.2625, 0.4899, 0.7695], ["H", "4a", 0.2982, 0.3344, 0.9051], ["As", "4a", 0.4806, 0.1753, 0.9844], ["O", "4a", 0.0878, 0.2792, 0.3113], ["O", "4a", 0.2363, 0.374, 0.7485], ["O", "4a", 0.2505, 0.0737, 0.3628], ["O", "4a", 0.2514, 0.4466, 0.2585], ["O", "4a", 0.2633, 0.1012, 0.8289], ["O", "4a", 0.374, 0.2494, 0.109]], "relaxed_in": "r²SCAN+rVV10", "starting_structure": "a measured one from the Crystallography Open Database"}, "values": {"electron_frohlich_coupling": 2.59, "electron_polaron_binding_meV": 169, "electron_polaron_mass_m_e": 0.88, "hole_frohlich_coupling": 13.0, "hole_polaron_binding_meV": null, "hole_polaron_mass_m_e": null, "mean_longitudinal_polar_phonon_meV": 63}, "ground_state": {"method": "r²SCAN+rVV10", "program": "dft", "energy_above_hull_meV_per_atom": 1, "magnetic_order": "none"}, "notes_on_the_results": {"notes": ["ε∞ is 2.61 and ε₀ is 6.48, and 1/ε∞ − 1/ε₀, as a mean over directions, is 0.227. The longitudinal polar modes that screen most lie between 26 and 117 meV. One mean stands for them only roughly.", "Electrons, at Γ: the conductivity mass is 0.52, and α uses ⟨√m⟩² = 0.52. Summed over the polar modes, α is 2.59, and with a mean phonon of 63 meV the length √(ħ/2mω) is 10.7 Å. The polaron is bound by 169 meV, and its mass is 0.88.", "Holes, at a point near k = (0.19, 0.79, −0.12): the conductivity mass is 9.2, and α uses ⟨√m⟩² = 13. Summed over the polar modes, α is 12.98, and with a mean phonon of 63 meV the length √(ħ/2mω) is 2.1 Å. The polaron is bound by 1310 meV, and its mass is 16000. With the band's anisotropy, the coupling is taken to add to the polaron's mass as α = 17.93 would in a round band. By direction and band, the masses run from about 3.9 to 120 or more, so one mass stands for them only roughly. The polaron's binding and mass count as no value, since so strongly coupled a carrier may well trap itself and hop, which a large polaron's model doesn't describe.", "The remaining notes are on the crystal's structure and ground state.", "Learned potentials relaxed some other structures of this formula and put them higher, and DFT didn't calculate them, so one may still be lower."]}, "run_times": {"this_property": ["r²SCAN+rVV10 finite-difference Γ-point phonons with their ground state (26 atoms, 40 k-points): 3.3 min on 16 vCPUs (AMD EPYC).", "r²SCAN DFPT permittivity and Born charges with their ground state (26 atoms, 40 k-points, further k-points of its own for the field's response): 18 s on 16 vCPUs (AMD EPYC).", "r²SCAN+rVV10 single point with band energies, 2 runs (26 atoms, 40 k-points): 19 s (bands at 105 k-points) and 61 s (bands at 393 k-points) on 16 vCPUs (AMD EPYC).", "r²SCAN+rVV10 single point with band energies (26 atoms, 40 k-points, bands at 1 k-point): 31 s on 4 vCPUs (Intel Xeon).", "Together these used 81 vCPU-minutes."]}}